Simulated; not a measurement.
{"formula": "Zr4BN2", "space_group": "Cmcm", "property": "electric field gradients and quadrupole couplings", "method": {"name": "r²SCAN", "program": "dft", "known_error": "In our tests on 74 crystals, 83 quadrupole couplings of various elements lay typically 10% from the measured ones, and within 25% four times in five, though small ones can be far off."}, "notes": ["The gradients are for atoms at rest. Vzz is the tensor's principal value of largest size. A coupling is the size of eQVzz/h, for the isotope's tabulated quadrupole moment Q (Stone, IAEA, INDC(NDS)-0833, 2021). A site's number counts its element's sites in the structure's order."], "caution": "Some of these results are doubtful; see the notes after them.", "values": {"sites": {"Zr1": {"Vzz_1e21_V_per_m2": 5.63, "asymmetry": 0.14, "isotope": "91Zr", "quadrupole_coupling_size_MHz": 24.0, "highest_NQR_line_MHz": 7.17}, "Zr2": {"Vzz_1e21_V_per_m2": -3.24, "asymmetry": 0.79, "isotope": "91Zr", "quadrupole_coupling_size_MHz": 13.8, "highest_NQR_line_MHz": 3.77}, "Zr3": {"Vzz_1e21_V_per_m2": -3.06, "asymmetry": 0.28, "isotope": "91Zr", "quadrupole_coupling_size_MHz": 13.0, "highest_NQR_line_MHz": 3.84}, "B": {"Vzz_1e21_V_per_m2": -0.68, "asymmetry": 0.9, "Vzz_axis": "along a", "isotope": "11B", "quadrupole_coupling_size_MHz": 0.669, "highest_NQR_line_MHz": 0.377}, "N": {"Vzz_1e21_V_per_m2": -0.79, "asymmetry": 0.28, "isotope": "14N", "quadrupole_coupling_size_MHz": 0.39, "highest_NQR_line_MHz": 0.32}}}, "structure": {"cell": {"a": 3.328, "b": 10.737, "c": 11.173}, "sites": [["Zr", "4a", 0, 0, 0], ["Zr", "4c", 0, 0.445, 0.25], ["Zr", "8f", 0, 0.2703, 0.6153], ["B", "4c", 0, 0.1077, 0.25], ["N", "8f", 0, 0.365, 0.0635]], "relaxed_in": "r²SCAN", "starting_structure": "a calculated one from the Alexandria database"}, "ground_state": {"method": "r²SCAN", "program": "dft", "energy_above_hull_meV_per_atom": 56, "magnetic_order": "none"}, "notes_on_the_results": {"notes": ["By Löwdin's projections, B's p orbital along the axis of Vzz holds 0.94 electrons, and the two across it 0.92 each on average. These counts move charge from anions to cations, so they compare only between sites with like neighbours, and to about 0.03 electron. In our tests an imbalance of under 0.2 electron followed the gradient poorly.", "At Zr1, Zr2, Zr3 and N, a coarser mesh of k-points may change the gradient by up to a quarter, or by 0.04 × 10²¹ V/m² where it is small.", "Where the asymmetry is near 1, Vzz's sign and axis say little."]}, "run_times": {"this_property": ["r²SCAN single point with electric field gradients, 2 runs (14 atoms): 7 s (450 k-points) and 11 s (960 k-points) on 16 vCPUs (AMD EPYC).", "r²SCAN single point (14 atoms, 450 k-points): 11 s on 16 vCPUs (AMD EPYC).", "Together these used 7.7 vCPU-minutes."]}}